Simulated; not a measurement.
{"property": "migration barrier of a dopant or an impurity", "host": "W", "host_structure": "bcc", "guest": "Sn", "defect": "Sn on a site of W, paired with a vacancy of W", "definition": "The highest point of the lowest path that was found on which the guest can travel without end in at least one direction, counted from the defect's lowest form (a form is a relaxed local minimum). As for diffusion in equilibrium, the path needn't pass through that form, though a guest that starts there has to get out of it first. Only paths on which the vacancy stays within 4.5 Å of the guest's site count, so the path has any way that the vacancy needs round the guest as well as their exchange. It leaves out the energy to form the vacancy.", "method": "Plane-wave PAW DFT in our DFT code, on the host's r²SCAN lattice, with the supercell fixed and all atoms free. Forms were relaxed from many starts and joined by climbing-image elastic bands, in r²SCAN at 420 eV, in 128 sites with 2×2×2 k-points. In all it took 11 relaxations and 11 bands in r²SCAN. r²SCAN's barrier is from single points on the deciding structures, at 520 eV with 4×4×4 k-points. It has no spin polarisation. There is no zero-point, thermal, spin–orbit or added dispersion term.", "known_errors": "r²SCAN missed 10 measured activation energies of solutes in Cu and Al by 0.23 eV on average (at worst 0.56 too low). No other host was checked. The search can miss a lower form or path. A second one, with other random starts and twice the effort, moved 3 of 97 barriers by over 0.1 eV. VASP, on the same structures, came within 0.02 eV of 18 r²SCAN barriers of closed-shell defects in hosts with a gap, on average, and 0.11 at worst.", "migration_barrier_eV": {"r2SCAN": 2.41}, "r2SCAN_barrier_is_for_travel": "in all three dimensions", "highest_hop_in_which_the_guest_moves": {"top_over_the_lowest_form_eV": {"r2SCAN": 0.55}, "top_over_its_own_lower_end_in_r2SCAN_as_relaxed_eV": 0.56}, "diffusion_by_thermal_vacancies": {"about": "The activation energy is the formation energy, less the binding (positive if they attract), plus the migration barrier, all in r²SCAN.", "r2SCAN_vacancy_formation_eV": 3.67, "r2SCAN_binding_of_the_lowest_pair_eV": 0.92, "r2SCAN_activation_energy_eV": 5.16}, "directions": {"about": "These are r²SCAN's as relaxed, and those by extent count from form A. Directions and planes are in the conventional cell, and stand for their equivalents, which together may span more dimensions than one path does. All but the lowest had a lighter search, and so are upper bounds.", "r2SCAN_barriers_by_extent_of_travel_eV": {"in all three dimensions": 2.24}}, "path": {"about": "Structures and energies here are r²SCAN's as relaxed, before the final single points, and energies count from form A. A letter stands for all of a form's copies by symmetry, and a hop may be taken either way. Up to five of the lowest forms are listed, with those on the path. Other atoms than those named may lie well off their sites.", "forms": {"A": {"r2SCAN_energy_eV": 0.0, "is": "Sn 0.3 Å from a site of W, with a site of W empty 2.7 Å from its own. Nearest to the guest are 10 W at 2.75 to 3.05 Å and 3 W at 3.34 Å."}, "B": {"r2SCAN_energy_eV": 0.81, "is": "Sn on a site of W, with a site of W empty 3.2 Å from its own. Nearest to the guest are 8 W at 2.79 to 2.84 Å and 5 W at 3.15 to 3.22 Å."}, "C": {"r2SCAN_energy_eV": 0.85, "is": "Sn on a site of W, with a site of W empty 4.5 Å from its own. Nearest to the guest are 8 W at 2.81 to 2.82 Å and 6 W at 3.14 to 3.17 Å."}}, "hops": [{"hop": 1, "between": ["A", "C"], "largest_moves": "W by 2.7 Å", "r2SCAN_energies_along_it_eV": [0.0, 0.72, 1.78, 2.12, 2.24, 1.95, 1.34, 0.85], "is_the_highest": true}, {"hop": 2, "between": ["A", "A"], "largest_moves": "Sn by 2.1 Å", "r2SCAN_energies_along_it_eV": [0.0, 0.32, 0.56, 0.52, 0.15, 0.0]}], "a_sequence_of_hops_that_repeats": [1, 1, 2], "at_the_highest_saddle": "Nearest to the guest are 14 W at 2.77 to 3.26 Å."}, "r2SCAN_as_relaxed_by_sites_in_the_supercell_eV": {"128": 2.24}, "structures": {"about": "The cells are the host's r²SCAN ones. The atoms are those within 4.5 Å of the guest, in Å from it, as r²SCAN relaxed them. The saddle needn't lie beside the lowest form.", "space_group": "Im-3m (229)", "conventional_cell_ang": [[3.169, 0.0, 0.0], [0.0, 3.169, 0.0], [0.0, 0.0, 3.169]], "supercell_ang": [[0.0, 12.676, 0.0], [12.676, 0.0, 0.0], [0.0, 0.0, -12.676]], "lowest_form": ["Sn 0.00 0.00 0.00", "W 1.46 -1.82 -1.46", "W 1.46 1.46 1.82", "W -1.82 1.46 -1.46", "W -1.78 -1.78 -1.43", "W 1.43 -1.78 1.78", "W -1.78 1.43 1.78", "W 2.98 -0.18 0.18", "W -0.18 2.98 0.18", "W -0.18 -0.18 -2.98", "W -1.76 -1.76 1.76", "W -0.18 -3.33 0.18", "W -0.18 -0.18 3.33", "W -3.33 -0.18 0.18", "W 2.98 2.98 0.17", "W 2.98 -0.17 -2.98", "W -0.17 2.98 -2.98"], "highest_saddle": ["Sn 0.00 0.00 0.00", "W 1.52 1.52 1.74", "W -1.73 1.54 -1.53", "W 1.54 -1.73 -1.53", "W -1.71 -1.71 -1.51", "W -1.73 1.51 1.71", "W 1.51 -1.73 1.71", "W -1.70 -1.70 1.69", "W -0.08 -0.08 -3.04", "W -0.16 3.09 0.13", "W 3.09 -0.16 0.13", "W 2.11 2.11 -0.90", "W -0.10 -0.10 3.25", "W -3.26 -0.10 0.10", "W -0.10 -3.26 0.10", "W -0.08 3.07 -3.05", "W 3.07 -0.08 -3.05", "W -0.10 3.07 3.28", "W 3.07 -0.10 3.28", "W -3.28 -0.10 -3.08", "W -0.10 -3.28 -3.08"]}, "warnings_in_any_run_including_those_set_aside": {"cutoff_below_recommended": "The cutoff of 420 eV is below the recommended 500 eV.", "neb_electronic_states": "The barrier may be based on energies from two different electronic states."}, "run_times": ["a stretch of the search, which is many r²SCAN relaxations and elastic bands, in our DFT code, 2 runs (127 atoms): 2,631 to 6,115 s each on 32 vCPUs (AMD EPYC).", "r²SCAN single point, at the higher cutoff and on the finer mesh, in our DFT code, 3 runs (127 atoms): 350 to 391 s each on 16 vCPUs (AMD EPYC).", "r²SCAN single point, at the higher cutoff and on the finer mesh, in our DFT code, 3 runs (127 atoms): 424 to 475 s each on 32 vCPUs (AMD EPYC).", "r²SCAN relaxation and single point of a cell without the pair, in our DFT code, 3 runs (127 to 128 atoms): 449 to 516 s each on 16 vCPUs (AMD EPYC).", "r²SCAN relaxation and single point of a cell without the pair, in our DFT code, 3 runs (127 to 128 atoms): 595 to 673 s each on 32 vCPUs (AMD EPYC)."]}